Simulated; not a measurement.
{"material": "amorphous Al₅₈Sc₂₂Si₂₀ oxide", "family": "amorphous high-κ oxides", "design": {"base": "Al", "second": "Si", "second_percent": 20, "third": "Sc", "third_percent": 22, "fourth": null, "fourth_percent": 0, "nitrogen": 0}, "nominal_atomic_percent": {"Al": 22.31, "O": 61.54, "Sc": 8.46, "Si": 7.69}, "method": "One cell of this glass, which learned potentials quenched from the melt and DFT then relaxed. One cell's values scatter about the glass's. Springs kept the hot anions from pairing. So fast a quench leaves more disorder than a real glass has, and the composition may really crystallise or unmix. VASP then calculated the cells in r²SCAN+rVV10 at one k-point, without spin. A learned potential proposes how the ions follow a strain or a field, and directions in which it slides are pinned. That can leave one cell's modulus a fifth too high. The moduli are Voigt's averages, an upper bound. Neighbours are counted within 1.32 times the cation's usual distance to its three nearest anions, and their means are over the cations. The mean bond length averages each kind of bond's median. The formation energy is from the elements' crystals and molecules, with no correction. The electrons' responses are plain r²SCAN's. The spectrum is of independent electrons on a finer mesh, with the empty bands raised by HSE06's shift. Tauc's line is fitted where α is 30,000 to 200,000 per cm, and no gap is given where it ends well below the cells' lowest transitions. The index is at 633 nm, from ε∞ in a finite field, with that spectrum's dispersion.", "check_against_measurements": {"summary": "Against measurements on dense films and bulk glasses of oxides and oxynitrides, this method's mean error, and its root-mean-square error in a change, were: density 1% low and 5% (45 cases); Young's modulus 18% low and 21% (29 cases); index 1% high and 3% (34 cases); dielectric constant κ 3% low and 37% (76 cases); Tauc gap 13% low and 23% (31 cases, and 1 with no value). Over amorphous materials of all sorts, they were 1% high and 2% for 50 bond lengths, and 1% high and 13% for 53 coordination numbers. No formation energy or thermal conductivity was compared.", "properties": {"density": {"bar": "met", "least_change_taken_as_resolved": "12%"}, "Young's modulus": {"bar": "missed, with an error in a change of 21% (23% among films), against a bar of 11% and 64% for predicting no change", "least_change_taken_as_resolved": "26%"}, "refractive index": {"bar": "missed, with an error in a change of 4.1% among films, against a bar of 3.5% and 19% for predicting no change", "least_change_taken_as_resolved": "7%"}, "dielectric constant κ": {"bar": "missed, with an error in a change of 37% (45% among films), against a bar of 15% and 90% for predicting no change", "least_change_taken_as_resolved": "57%"}, "Tauc gap": {"bar": "missed, with an error in a change of 23%, against a bar of 9% and 39% for predicting no change", "least_change_taken_as_resolved": "26%"}, "mean bond length": {"bar": "missed, with an error in a change of 2.7% among films, against a bar of 2% and 22% for predicting no change", "least_change_taken_as_resolved": "4%"}, "mean coordination number": {"bar": "missed, with an error in a change of 13% (15% among films), against a bar of 10% and 69% for predicting no change", "least_change_taken_as_resolved": "17%"}}}, "atoms_in_the_cell": {"Al": 23, "O": 62, "Sc": 9, "Si": 7}, "density_g_per_cm3": 3.161, "youngs_modulus_gpa": 128.728, "mean_coordination": 4.564, "mean_bond_length_angstrom": 1.853, "formation_energy_ev_per_atom": -3.303, "bulk_modulus_gpa": 106.356, "shear_modulus_gpa": 49.576, "failures": [], "structure_from_the_learned_potential": {"cubic_cell_side_angstrom": 10.52, "positions_angstrom": {"Al": [[3.157, 4.619, 9.166], [5.251, 3.55, 7.195], [4.516, 8.852, 4.61], [0.398, 6.193, 1.601], [0.01, 1.256, 2.525], [2.903, 1.924, 3.731], [6.499, 1.827, 9.807], [2.627, 3.053, 6.425], [8.27, 1.427, 7.352], [9.105, 5.555, 9.666], [3.12, 0.141, 6.555], [7.871, 4.576, 5.667], [7.463, 7.989, 5.201], [4.091, 7.934, 1.73], [4.679, 5.023, 0.765], [6.674, 9.025, 0.307], [4.048, 1.099, 8.951], [5.882, 1.142, 5.423], [0.259, 4.021, 8.219], [8.347, 8.265, 8.366], [10.089, 2.975, 5.469], [8.895, 2.559, 10.49], [6.299, 6.009, 8.393]], "O": [[3.853, 6.242, 1.775], [5.773, 8.109, 5.487], [7.897, 8.653, 6.753], [5.414, 7.465, 8.018], [2.85, 8.528, 4.932], [10.457, 6.408, 10.475], [9.606, 4.519, 4.904], [0.588, 10.041, 0.865], [3.602, 4.233, 7.449], [0.264, 8.189, 5.402], [3.549, 3.809, 0.234], [6.864, 0.958, 3.951], [3.091, 1.667, 7.487], [10.347, 5.696, 7.994], [8.094, 6.372, 5.301], [7.988, 9.032, 3.885], [1.465, 9.99, 6.945], [10.242, 2.36, 1.039], [7.946, 6.582, 8.771], [5.286, 0.678, 10.273], [8.121, 1.574, 9.118], [0.824, 3.195, 6.725], [4.87, 8.912, 2.945], [4.119, 9.981, 8.052], [1.997, 8.927, 9.544], [1.776, 1.867, 2.393], [9.405, 6.363, 2.579], [5.481, 4.25, 2.157], [9.671, 0.423, 6.88], [0.501, 0.598, 9.109], [6.815, 0.674, 6.817], [0.699, 10.08, 3.235], [2.243, 7.404, 7.216], [6.629, 10.239, 1.678], [7.242, 2.54, 0.739], [2.792, 0.882, 10.319], [9.377, 3.81, 9.334], [4.668, 5.631, 4.302], [1.12, 7.607, 2.291], [8.095, 5.299, 0.628], [8.888, 0.597, 2.385], [2.78, 6.317, 9.486], [6.935, 4.071, 4.148], [6.563, 4.761, 7.087], [1.602, 6.153, 4.883], [4.937, 8.486, 0.269], [7.188, 9.308, 9.177], [2.715, 3.455, 4.633], [1.569, 3.78, 9.315], [2.856, 9.286, 1.686], [5.108, 2.636, 5.734], [4.474, 1.624, 2.834], [4.664, 10.378, 5.555], [6.769, 6.402, 2.775], [10.06, 8.721, 8.426], [1.388, 4.819, 2.06], [5.371, 2.466, 8.616], [5.329, 5.293, 9.672], [8.538, 2.919, 6.427], [2.355, 0.893, 5.07], [7.837, 7.908, 0.958], [10.325, 1.701, 4.337]], "Sc": [[0.494, 10.427, 5.136], [3.777, 7.999, 8.957], [6.407, 2.507, 2.608], [2.826, 5.237, 3.614], [1.659, 3.198, 0.832], [0.995, 7.099, 8.823], [5.989, 9.292, 7.243], [4.465, 0.098, 1.51], [9.989, 6.41, 4.547]], "Si": [[1.782, 7.589, 5.693], [1.282, 9.165, 2.067], [7.658, 10.326, 2.992], [5.935, 5.191, 3.46], [1.551, 10.366, 10.115], [8.002, 6.499, 1.694], [0.151, 10.138, 7.882]]}}, "structure_relaxed_by_dft": {"cubic_cell_side_angstrom": 10.516, "positions_angstrom": {"Al": [[3.166, 4.621, 9.168], [5.255, 3.55, 7.191], [4.515, 8.856, 4.607], [0.407, 6.175, 1.6], [0.012, 1.262, 2.525], [2.907, 1.92, 3.736], [6.494, 1.818, 9.805], [2.627, 3.062, 6.43], [8.263, 1.428, 7.345], [9.103, 5.553, 9.65], [3.116, 0.145, 6.558], [7.876, 4.579, 5.669], [7.466, 7.991, 5.202], [4.095, 7.931, 1.728], [4.689, 5.016, 0.768], [6.672, 9.031, 0.309], [4.038, 1.112, 8.95], [5.869, 1.145, 5.422], [0.26, 4.018, 8.22], [8.345, 8.268, 8.37], [10.092, 2.977, 5.467], [8.894, 2.553, 10.483], [6.297, 6.012, 8.388]], "O": [[3.857, 6.238, 1.772], [5.776, 8.12, 5.483], [7.896, 8.649, 6.757], [5.41, 7.466, 8.013], [2.852, 8.522, 4.926], [10.448, 6.402, 10.476], [9.611, 4.519, 4.895], [0.572, 10.021, 0.861], [3.607, 4.237, 7.449], [0.267, 8.19, 5.4], [3.559, 3.8, 0.239], [6.858, 0.952, 3.96], [3.081, 1.671, 7.486], [10.339, 5.697, 8.003], [8.094, 6.372, 5.297], [7.99, 9.024, 3.879], [1.467, 9.985, 6.945], [10.25, 2.351, 1.033], [7.941, 6.588, 8.769], [5.269, 0.681, 10.273], [8.117, 1.573, 9.111], [0.826, 3.199, 6.726], [4.864, 8.919, 2.94], [4.114, 9.985, 8.053], [1.997, 8.932, 9.538], [1.789, 1.845, 2.392], [9.4, 6.343, 2.566], [5.48, 4.242, 2.166], [9.662, 0.425, 6.872], [0.491, 0.603, 9.106], [6.809, 0.675, 6.81], [0.693, 10.077, 3.229], [2.242, 7.403, 7.219], [6.623, 10.246, 1.677], [7.241, 2.536, 0.737], [2.772, 0.904, 10.319], [9.376, 3.804, 9.329], [4.662, 5.629, 4.306], [1.115, 7.59, 2.306], [8.079, 5.295, 0.611], [8.883, 0.613, 2.391], [2.77, 6.317, 9.495], [6.939, 4.072, 4.157], [6.568, 4.762, 7.087], [1.601, 6.147, 4.882], [4.94, 8.486, 0.269], [7.18, 9.313, 9.173], [2.708, 3.451, 4.636], [1.575, 3.787, 9.313], [2.848, 9.274, 1.669], [5.102, 2.641, 5.729], [4.482, 1.629, 2.844], [4.653, 10.378, 5.557], [6.765, 6.395, 2.768], [10.056, 8.719, 8.426], [1.4, 4.803, 2.054], [5.37, 2.461, 8.607], [5.316, 5.296, 9.664], [8.539, 2.92, 6.424], [2.356, 0.88, 5.063], [7.833, 7.914, 0.962], [10.328, 1.704, 4.332]], "Sc": [[0.5, 10.419, 5.13], [3.773, 7.99, 8.948], [6.424, 2.501, 2.611], [2.824, 5.23, 3.607], [1.675, 3.169, 0.819], [0.993, 7.104, 8.829], [5.986, 9.293, 7.243], [4.449, 0.105, 1.511], [9.984, 6.412, 4.538]], "Si": [[1.785, 7.583, 5.692], [1.276, 9.151, 2.067], [7.656, 10.325, 2.993], [5.934, 5.188, 3.466], [1.541, 10.367, 10.116], [7.999, 6.494, 1.684], [0.147, 10.136, 7.876]]}}, "run_times": ["melt and quench on the learned potential PET-MAD-S 1.6, 6 runs (99 to 104 atoms): 4,515 to 9,089 s each on 4 vCPUs (AMD EPYC).", "r²SCAN+rVV10 relaxation in VASP, 6 runs (99 to 104 atoms): 271 to 1,099 s each on 16 vCPUs (AMD EPYC, Intel Xeon).", "r²SCAN response to a field in VASP, 4 runs (99 to 104 atoms): 768 to 1,980 s each on 16 vCPUs (AMD EPYC, Intel Xeon).", "r²SCAN+rVV10 force constants in VASP, 4 runs (99 to 104 atoms): 465 to 578 s each on 16 vCPUs (AMD EPYC, Intel Xeon).", "r²SCAN+rVV10 elastic constants in VASP, 6 runs (99 to 104 atoms): 606 to 1,237 s each on 16 vCPUs (AMD EPYC, Intel Xeon).", "HSE06 levels in VASP, 4 runs (99 to 104 atoms): 117 to 178 s each on 16 vCPUs (AMD EPYC, Intel Xeon).", "r²SCAN optical spectrum in VASP, 4 runs (99 to 104 atoms): 389 to 767 s each on 16 vCPUs (AMD EPYC, Intel Xeon)."]}